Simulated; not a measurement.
{"formula": "Pt12ZnGa3", "space_group": "P4/mmm", "property": "orbital make-up of the electronic states", "method": {"name": "r²SCAN, with Löwdin's projections of the states", "program": "our DFT code", "known_error": "In our tests on 61 crystals, our DFT code and VASP agreed within 0.05 eV on a centre and 1 point on a share nine times in ten, but another choice of orbitals often changes a share by 10 to 60% of itself, and typically moves a centre by 0.1 eV, or by 0.3 for an early metal's d and 0.7 for a metal's p."}, "notes": ["Our DFT code projects the states on free atoms' orbitals, made orthogonal by Löwdin's method, and our own script averages over energy, so counts and shares are approximate.", "A shell's centre is the mean energy of the middle 80% of its filled states, over all its element's atoms, and its marks are the means around their 10% and 90% points. Its count includes its share of the bonds, so a formally empty shell has one too.", "In our tests against measurement (in arXiv:1505.05245 and arXiv:2007.11150), r²SCAN put the d states of Zn and Cd 1.6 to 3.2 eV too high.", "Energies are from the Fermi level, and states are counted down to −12 eV, or −17 for Zn 3d, Ga 4s and Ga 4p. A shell may have gaps between its marks, so its centre is a mean and needn't be a level. Weight in a distant band can pull a mark far out, and the centre too.", "Densities of states are of both spins, and are converged to about 5%, except beside narrow peaks and in dips. Those at the Fermi level are averaged over about 0.1 eV, so beside a steep edge they take in its tail.", "The rest of the states lies in shells that aren't named, such as most elements' outer s, or in no orbital, as between the atoms. Most metals' empty p shells aren't projected on, so their neighbours' counts and shares take in part of that weight.", "These states are calculated without spin–orbit coupling, which would split Pt 5d."], "structure": {"cell": {"a": 3.905, "c": 15.619}, "sites": [["Pt", "1a", 0, 0, 0], ["Pt", "1b", 0, 0, 0.5], ["Pt", "2g", 0, 0, 0.2502], ["Pt", "4i", 0, 0.5, 0.1248], ["Pt", "4i", 0, 0.5, 0.3748], ["Zn", "1c", 0.5, 0.5, 0], ["Ga", "1d", 0.5, 0.5, 0.5], ["Ga", "2h", 0.5, 0.5, 0.2484]], "relaxed_in": "r²SCAN", "starting_structure": "a calculated one from the Alexandria database"}, "values": {"filled_shells": {"Pt 5d": {"electrons_per_atom": 8.9, "centre_eV": -3.41, "lower_mark_eV": -6.0, "upper_mark_eV": -1.1}, "Zn 3d": {"electrons_per_atom": 10.0, "centre_eV": -7.02, "lower_mark_eV": -7.4, "upper_mark_eV": -5.7}, "Ga 4s": {"electrons_per_atom": 1.3, "centre_eV": -6.74, "lower_mark_eV": -9.7, "upper_mark_eV": -0.5}, "Ga 4p": {"electrons_per_atom": 2.1, "centre_eV": -4.97, "lower_mark_eV": -7.9, "upper_mark_eV": -1.7}}, "states_at_the_fermi_level_per_eV_per_atom": 0.75, "mean_states_per_eV_per_atom_in_ranges_from_the_fermi_level": {"−1.5 to 0 eV": 0.88, "−0.3 to 0 eV": 0.67, "0 to 0.3 eV": 0.66, "0 to 1.5 eV": 0.27}, "shares_at_the_fermi_level_percent": {"Pt 5d": 84, "Ga 4s": 4, "Ga 4p": 3, "the rest": 9}, "states_at_the_fermi_level_per_eV_per_atom_of_its_element": {"Pt 5d": 0.84, "Zn 3d": 0.015, "Ga 4s": 0.17, "Ga 4p": 0.12}}, "ground_state": {"method": "r²SCAN", "program": "our DFT code", "energy_above_hull_meV_per_atom": 19, "magnetic_order": "none"}, "notes_on_the_results": {"notes": ["Within 1.5 eV of the Fermi level the density of states, per eV and atom and averaged over about 0.1 eV, is highest (1.58) at the lower end of that range. Within 1.5 eV of the Fermi level it is lowest (0.057) at +0.85 eV."]}, "run_times": {"this_property": ["Our DFT code, r²SCAN single point with density of states (16 atoms, 243 k-points, 1,445-point k-mesh for the density of states): 30 s on 16 vCPUs (AMD EPYC)."]}}